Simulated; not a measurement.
{"formula": "LiSr2PtO6", "space_group": "P2_1/c", "property": "relaxed structure and formation energy", "method": {"name": "r²SCAN", "program": "our DFT code", "known_error": "On oxides and halides in our tests, it missed measured formation enthalpies by 0.07 eV per atom and volumes by 1% on average. Its competing phases and elements may have used any of our builds. Put on one zero, their energies agreed within 0.13 meV per atom in nine of ten, but about one magnetic run in fifty ended in another state."}, "notes": ["The values with spin–orbit coupling rest on a further run, with no atom moved and the spins started along c. All the others leave it out. In our tests on six compounds, our DFT code and VASP differed by 0.01 eV per atom on average in the coupling's effect on the formation energy.", "The hull is built from a list of measured and predicted phases of these elements, in the same method. Most of those were relaxed by a learned potential and then loosely by DFT, which in a few left the potential's cell as it was.", "In our tests the cohesive energies of 22 transition metals missed by 0.4 eV per atom on average, and a compound carries its elements' errors in proportion.", "A label such as O1 counts that element's sites, in the structure's order.", "The formation energy is relative to bcc Li, fcc Sr (ferromagnetic in r²SCAN, unlike the real metal; the moments lower that metal by about 8 meV per Sr atom), fcc Pt and O₂ molecules.", "Our list of phases has no other structure of this formula, so none was compared.", "Without a U, r²SCAN can turn an insulating oxide or halide with moments into a metal.", "The magnetic orders were compared without spin–orbit coupling, which is strong on Pt, and can change which is lowest.", "r²SCAN can give a metal moments that are too large, or that the real one lacks, and can choose the wrong order."], "caution": "Some of these results are doubtful; see the notes after them.", "structure": {"cell": {"a": 5.598, "b": 5.548, "c": 9.648, "beta": 125.42}, "sites": [["Li", "2a", 0, 0, 0], ["Sr", "4e", 0.2513, 0.0167, 0.7493], ["Pt", "2d", 0.5, 0, 0.5], ["O", "4e", 0.2124, 0.0024, 0.2587], ["O", "4e", 0.2639, 0.7215, 0.0245], ["O", "4e", 0.3041, 0.2364, 0.0234]], "relaxed_in": "r²SCAN", "before_relaxation": {"source": "a calculated one from the Alexandria database", "space_group": "P2_1/c", "cell": {"a": 5.652, "b": 5.614, "c": 9.769, "beta": 125.26}, "sites": [["Li", "2a", 0, 0, 0], ["Sr", "4e", 0.2511, 0.022, 0.7489], ["Pt", "2d", 0.5, 0, 0.5], ["O", "4e", 0.2097, 0.0039, 0.2573], ["O", "4e", 0.2558, 0.716, 0.025], ["O", "4e", 0.3106, 0.2283, 0.0243]]}}, "values": {"formation_energy_eV_per_atom": -1.789, "energy_above_hull_meV_per_atom": 54, "cohesive_energy_eV_per_atom": 4.58, "band_gap_eV": 0.0, "states_at_fermi_level_per_eV_per_atom": 0.09, "unenhanced_sommerfeld_coefficient_mJ_per_K2_per_mol_of_atoms": 0.21, "density_g_per_cm3": 6.44, "volume_Å3_per_atom": 12.21, "magnetic_order": "antiferromagnetic", "kind_of_order_is_decided_in_this_method": true, "net_moment_μB_per_formula_unit": 0.0, "formation_energy_with_spin_orbit_eV_per_atom": -1.803, "band_gap_with_spin_orbit_eV": 0.0, "states_at_fermi_level_with_spin_orbit_per_eV_per_atom": 0.1, "dimensions_of_bonding": 3, "is_polar": false, "nearest_neighbours_Å": {"Pt–O": 1.91, "Li–O": 2.05, "Sr–O": 2.55}, "neighbours": {"Li": "6 O (4 at 2.05 and 2 at 2.06 Å) [LiO₆ octahedron]", "Sr": "12 O at 2.55 to 3.09 Å [SrO₁₂ cuboctahedron]", "Pt": "6 O (2 at 1.91 and 4 at 1.92 Å) [PtO₆ octahedron]", "O1": "1 Pt at 1.91 Å, 1 Li at 2.05 Å and 4 Sr at 2.55 to 3.05 Å", "O2": "1 Pt at 1.92 Å, 1 Li at 2.05 Å and 4 Sr at 2.58 to 3.09 Å", "O3": "1 Pt at 1.92 Å, 1 Li at 2.06 Å and 4 Sr at 2.58 to 3.09 Å"}, "shortest_distances_of_other_pairs_Å": {"Li–Sr": 3.32, "Sr–Pt": 3.33, "Sr–Sr": 3.92, "Li–Pt": 3.93}, "lowest_mixture_of_other_formulas": [{"formula": "LiSr3PtO6", "space_group": "R-3c", "share_of_atoms": 0.688, "formation_energy_eV_per_atom": -2.252, "structure_is_by_analogy": true}, {"formula": "O2", "space_group": "C2/m", "share_of_atoms": 0.113, "formation_energy_eV_per_atom": -0.028, "structure_is_from": "the Materials Project"}, {"formula": "Li2PtO3", "space_group": "C2", "share_of_atoms": 0.113, "formation_energy_eV_per_atom": -1.495, "structure_is_from": "the Materials Project"}, {"formula": "Sr2Pt3O9", "space_group": "I23", "share_of_atoms": 0.087, "formation_energy_eV_per_atom": -1.404, "structure_is_by_analogy": true}], "energy_above_that_mixture_meV_per_atom": 54}, "notes_on_the_results": {"notes": ["DFT reaches this structure both by itself and after a learned potential has taken the relaxation's first steps. No distortion of lower symmetry was looked for, except any that an order of spins or orbitals brings, so the crystal may be unstable against one.", "The states at the Fermi level are averaged over about 0.1 eV. Its bands overlap so little that this average may be what gives it most of them, so they and the Sommerfeld coefficient are only rough.", "Through its 6 O, Li shares faces with 8 Sr, and corners with 6 Pt. Through its 12 O, Sr shares faces with 4 Li, 6 Sr and 4 Pt, and corners with 12 Sr. Through its 6 O, Pt shares faces with 8 Sr, and corners with 6 Li.", "Any gap is under 0.05 eV, as the valence and conduction bands touch or nearly do. They are at most 0.01 eV apart.", "With spin–orbit coupling any gap is at most 0.03 eV."]}, "run_times": {"relaxation_and_ground_state": ["The learned potential PET-MAD, first guess at the structure, which DFT may not use (20 atoms): 16 s on 4 vCPUs (AMD EPYC).", "Our DFT code, r²SCAN single point, 3 runs (20 atoms): from 15 s (72 k-points, light settings) to 29 s (36 k-points, spin-polarised) on 4 vCPUs (Intel Xeon), summing to 69 s.", "Our DFT code, r²SCAN single point, 15 runs (spin-polarised): from 9 s (20 atoms, 72 k-points, light settings) to 2.4 min (40 atoms, 240 k-points) on 16 vCPUs (Intel Xeon), summing to 7.8 min.", "Our DFT code, r²SCAN relaxation, 4 runs (spin-polarised): from 31 s (20 atoms, 75 k-points, 5 steps) to 93 s (40 atoms, 96 k-points, 5 steps) on 16 vCPUs (Intel Xeon), summing to 3.8 min.", "Our DFT code, r²SCAN single point with band energies, 2 runs (40 atoms, 240 k-points, spin-polarised): 4.2 min (bands at 52 k-points) and 5.3 min (bands at 221 k-points) on 16 vCPUs (Intel Xeon).", "Our DFT code, r²SCAN single point with density of states (40 atoms, 36 k-points, 288-point k-mesh for the density of states, spin-polarised): 3.0 min on 16 vCPUs (Intel Xeon).", "Our DFT code, r²SCAN+SOC single point with density of states (40 atoms, 36 k-points, 288-point k-mesh for the density of states): 19 min on 16 vCPUs (AMD EPYC).", "Our DFT code, r²SCAN+SOC single point with band energies (40 atoms, 36 k-points, bands at 16 k-points): 2.1 min on 16 vCPUs (Intel Xeon).", "Together these used 12 vCPU-hours."]}}